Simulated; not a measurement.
{"formula": "TlPd2Se3", "space_group": "P-3m1", "property": "vacancy", "of": {"defect": "Se vacancy", "charge": 0}, "method": {"name": "r²SCAN supercell, relaxed in a fixed cell", "program": "dft", "known_error": "In 25 pure metals the vacancy's energy was 0.3 eV from the measured one on average and up to 1.1 eV off, and five vacancies other than O's in compounds with a gap were 0.2 to 1.1 eV too low; no alloy or metallic compound was checked, and of magnetic compounds only two oxides, whose O vacancies were 0.3 and 0.9 eV too high."}, "notes": ["It is in a supercell of 72 atoms that repeats every 11.9 Å.", "In the compound the chemical potential of Se is at most its element's, and wherever it is lower, the vacancy costs less by as much.", "Only the neutral defect was calculated, though in a crystal with a gap a charged one may cost less.", "The values leave out spin–orbit coupling."], "caution": "The crystal's structure or ground state is in some doubt; see the notes after the results.", "structure": {"cell": {"a": 7.414, "c": 5.957}, "sites": [["Tl", "2d", "1/3", "2/3", 0.3551], ["Pd", "1a", 0, 0, 0], ["Pd", "3e", 0.5, 0, 0], ["Se", "6i", 0.1694, 0.8306, 0.7853]], "relaxed_in": "r²SCAN", "starting_structure": "a calculated one from the Materials Project"}, "values": {"formation_energy_with_its_atom_put_in_its_element_eV": 1.99, "the_same_with_no_atom_moved_eV": 2.14, "element_as": "trigonal Se (space group P3_121)", "change_of_net_moment_muB": 0.0}, "ground_state": {"method": "r²SCAN", "program": "dft", "energy_above_hull_meV_per_atom": 0, "magnetic_order": "none"}, "notes_on_the_results": {"notes": ["Relaxing moves the nearest atoms: 3 Pd by 0.08 Å inwards on average.", "The crystal's gap in r²SCAN is 0.22 eV, and the vacancy leaves no level deep in it, and no free electrons or holes. Its filled levels lie in the valence band or near it, so any electrons that it frees lie that low, which doesn't rule out a deep donor.", "A learned potential (PET-OMat) gave DFT its first guess, and found no other low minimum by pushing the atoms around this vacancy.", "The remaining notes are on the crystal's structure and ground state.", "Without spin–orbit coupling, a narrow gap in r²SCAN of a compound of Sb, Te, Hg or Tl can be too wide as well as too narrow."]}, "run_times": {"this_property": ["The learned potential PET-OMat, relaxations of a supercell with a vacancy (71 atoms, 1 defect position): 31 s on 16 vCPUs (Intel Xeon).", "r²SCAN relaxation in a fixed cell, 2 runs (2×2×2 k-mesh, 4 steps): 75 s (71 atoms) and 2.2 min (72 atoms) on 16 vCPUs.", "r²SCAN single point, 4 runs (71 atoms): from 64 s (2×2×2 k-mesh, spin-polarised) to 1.9 min (36 k-points) on 16 vCPUs, summing to 5.5 min.", "r²SCAN single point, 2 runs (12 atoms): 11 s (48 k-points) and 21 s (216 k-points) on 4 vCPUs (AMD EPYC).", "Together these used 2.6 vCPU-hours.", "Its runs, timed or not, include those on the perfect crystal, but not any shared ones behind its element's energy."]}}